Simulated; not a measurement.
{"formula": "Ti3MoSn2", "space_group": "Cmmm", "property": "electric field gradients and quadrupole couplings", "method": {"name": "r²SCAN", "program": "dft", "known_error": "In our tests on 74 crystals, none a known magnet or with a U, 83 quadrupole couplings lay typically 10% from the measured ones, but small ones can be far off, and in four salts with nearly degenerate d orbitals Fe's Mössbauer splittings were mostly 1.6 to 3 times too large."}, "notes": ["The gradients are for atoms at rest. Vzz is the tensor's principal value of largest size. A coupling is the size of eQVzz/h, for the isotope's tabulated quadrupole moment Q (Stone, IAEA, INDC(NDS)-0833, 2021). A site's number counts its element's sites in the structure's order.", "Spin–orbit coupling is left out, which can move the gradients at and beside Sn. In our tests it moved some heavy elements' by next to nothing, and Bi's in Bi₂Se₃ by over half.", "The gradients are those of the magnetic state, whose order, uneven filling of the orbitals or slight distortion can give a site a gradient or an asymmetry that the structure's symmetry forbids. Where it makes a site's atoms differ, the largest is given. An NQR line leaves out the hyperfine field of that order, which would split it."], "caution": "Some of these results are doubtful; see the notes after them.", "structure": {"cell": {"a": 4.382, "b": 13.074, "c": 3.718}, "sites": [["Ti", "2a", 0, 0, 0], ["Ti", "4i", 0, 0.3338, 0], ["Mo", "2c", 0.5, 0, 0.5], ["Sn", "4j", 0, 0.1571, 0.5]], "relaxed_in": "r²SCAN", "starting_structure": "a calculated one from the Alexandria database"}, "values": {"sites": {"Ti1": {"Vzz_1e21_V_per_m2": -5.53, "asymmetry": 0.19, "Vzz_axis": "along a", "isotope": "49Ti", "quadrupole_coupling_size_MHz": 33.0, "highest_NQR_line_MHz": 7.05}, "Ti2": {"Vzz_1e21_V_per_m2": -2.93, "asymmetry": 0.78, "Vzz_axis": "along b", "isotope": "49Ti", "quadrupole_coupling_size_MHz": 17.5, "highest_NQR_line_MHz": 3.51}, "Mo": {"Vzz_1e21_V_per_m2": -1.02, "asymmetry": 0.05, "isotope": "95Mo", "quadrupole_coupling_size_MHz": 0.544, "highest_NQR_line_MHz": 0.163}, "Sn": {"Vzz_1e21_V_per_m2": -4.78, "asymmetry": 0.62}}}, "ground_state": {"method": "r²SCAN", "program": "dft", "energy_above_hull_meV_per_atom": 62, "magnetic_order": "antiferromagnetic"}, "notes_on_the_results": {"notes": ["At Mo and Sn, a coarser mesh of k-points may change the gradient by up to a quarter, or by 0.04 × 10²¹ V/m² where it is small.", "The remaining notes are on the crystal's structure and ground state.", "DFT often gives a metal weak moments that the real one lacks, so this one's may not be real."]}, "run_times": {"this_property": ["r²SCAN single point with electric field gradients, 2 runs (12 atoms, spin-polarised): 22 s (420 k-points) and 46 s (864 k-points) on 16 vCPUs (AMD EPYC)."]}}